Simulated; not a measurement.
{"formula": "RbMgInCl6", "space_group": "P312", "property": "band gap", "method": {"name": "HSE06, without phonons or spin–orbit coupling, but for the values that name the coupling", "program": "dft"}, "notes": ["HSE06's band edges were sought on its k-mesh, at points where the ground state's bands lie at or near their edges, and where its own levels pointed to a narrower gap. So a place that symmetry doesn't fix is usually taken from those bands, and is only rough.", "Coordinates of k are in the reciprocal axes of the conventional cell."], "structure": {"cell": {"a": 6.502, "c": 7.228}, "sites": [["Rb", "1a", 0, 0, 0], ["Mg", "1d", "1/3", "2/3", 0.5], ["In", "1f", "2/3", "1/3", 0.5], ["Cl", "6l", 0.0028, 0.3701, 0.6991]], "relaxed_in": "r²SCAN+rVV10", "starting_structure": "a calculated one from the Alexandria database"}, "values": {"band_gap_eV": 5.33, "gap_type": "indirect, but nearly direct", "valence_top_at": "near k = (0.11, 0.11, 0.3)", "conduction_bottom_at": "Γ", "least_direct_gap_eV": 5.35, "least_direct_gap_at": "Γ", "band_gap_with_spin_orbit_eV": 5.3}, "ground_state": {"method": "r²SCAN+rVV10", "program": "dft", "energy_above_hull_meV_per_atom": 12, "band_gap_eV": 4.51, "magnetic_order": "none"}, "notes_on_the_results": {"notes": ["The gap with spin–orbit coupling is HSE06's, less the 0.03 eV that the coupling takes from the gap in r²SCAN on this structure."], "on_the_method": {"known_error": "In our tests on ten ionic halides to which it gave 4 to 6 eV, HSE06 was 1.1 to 2.6 eV narrower than the measured band gap."}}, "run_times": {"this_property": ["HSE06 single point with band energies (9 atoms, 3×3×3 k-mesh, bands at 6 k-points): 49 s on 16 vCPUs (Intel Xeon).", "r²SCAN single point, 2 runs (9 atoms): 15 s (4×4×4 k-mesh) and 26 s (180 k-points) on 4 vCPUs (Intel Xeon).", "r²SCAN single point with band energies, 3 runs (9 atoms, 4×4×4 k-mesh): from 19 s (bands at 12 k-points) to 29 s (bands at 40 k-points) on 4 vCPUs (Intel Xeon), summing to 70 s.", "r²SCAN+SOC single point with band energies (9 atoms, 4×4×4 k-mesh, with a search for the band edges over many further k-points): 18 s on 16 vCPUs (Intel Xeon).", "Together these used 25 vCPU-minutes.", "Of these, the runs added for a study of the band edges with spin–orbit coupling (methods run: r²SCAN, r²SCAN+SOC) used 12 vCPU-minutes.", "A calculation may also rest on runs that weren't added for it."]}}